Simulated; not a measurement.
{"formula": "ZnIn2O4", "space_group": "Fd-3m", "property": "point defect", "of": {"defect": "Li on Zn's site"}, "method": {"name": "DD-RSH-CAM supercell at one k-point, with the atoms held where r²SCAN left them after a search in PBEsol, and corrected for its size", "program": "VASP 6.6.1, with our DFT code for the band gap and the permittivities, and pydefect 0.10.1 for the correction", "known_error": "Four deep acceptors' levels were 0.4 to 1.2 eV deeper than measured."}, "notes": ["Charges from +1 to −1 were calculated, in a supercell of 84 atoms whose images lie 10.9 Å apart. There, at one mean-value k-point, away from Γ, VASP relaxed ten defect structures with PBEsol, and then, with r²SCAN, the best at each charge that the defect held. A relaxation stops, often at its first step in the second functional, once it is predicted to gain under 4 meV more in the first or 8 meV in the second, and that gain is counted. One that runs out of steps may have up to 50 meV left. The size correction (after Kumagai and Oba) uses a static permittivity of 10.5.", "This Li has no valence electron left to give once the defect's charge is −1, so at +1 the further holes are on the host's atoms. Only the nearest neighbours are listed, so longer bonds may be left out.", "The remaining notes are on the crystal's structure and ground state.", "The gap of an oxide of Zn, Cd, In or tetravalent Sn in r²SCAN is often half the real one."], "caution": "Some of these results are doubtful; see the notes after them.", "values": {"host_band_gap_eV": 4.18, "stable_charges": [1, 0, -1], "further_charges_may_be_stable": true, "transition_levels": [{"charges": "+1/0", "above_valence_band_eV": 0.49, "below_conduction_band_eV": 3.68}, {"charges": "0/-1", "above_valence_band_eV": 1.45, "below_conduction_band_eV": 2.73}]}, "structure": {"origin_choice": 2, "cell": {"a": 8.925}, "sites": [["Zn", "8a", 0.125, 0.125, 0.125], ["In", "16d", 0.5, 0.5, 0.5], ["O", "32e", 0.256, 0.256, 0.256]], "relaxed_in": "r²SCAN", "starting_structure": "a calculated one from the Materials Project"}, "ground_state": {"method": "r²SCAN", "program": "our DFT code", "energy_above_hull_meV_per_atom": 33, "magnetic_order": "none"}, "notes_on_the_results": {"notes": ["VASP then ran DD-RSH-CAM on three of the defect's structures and on the perfect cell, with the atoms held. Those are the states that were stable in r²SCAN or might become so, and the hybrid hasn't tested any other charge. The valence-band top is the perfect cell's highest level, moved by r²SCAN's step from its k-point to the true top, and the gap of 4.2 eV is DD-RSH-CAM's by our DFT code. DD-RSH-CAM's share of exact exchange falls from 100% at short range to 24% at long range, which is the inverse of the crystal's electronic permittivity, and is half way between at 0.3 Å.", "As the Fermi level rises through the gap, the defect's charge goes from +1 to 0, then −1. (+1/0) lies 0.49 eV above the valence-band top and 3.68 eV below the conduction-band bottom. (0/−1) lies 1.45 eV above the valence-band top and 2.73 eV below the conduction-band bottom.", "Counting from the valence-band top, the study from r²SCAN's energies, in HSE06's gap of 3.0 eV, has (0/−1) at 0.68 eV. That puts (0/−1) 2.27 eV below HSE06's conduction-band bottom. That study's energy at a charge of 0 isn't plain r²SCAN's, whose self-interaction tends to spread a carrier. The trapped hole's energy is taken from its orbital, as calculated in the same structure without that carrier.", "At a charge of −1, it has 4 O at 2.06 to 2.09 Å, where Zn had 4 O at 2.02 Å. At a charge of 0, with one unpaired electron and 68% of the atoms' spin on one O, it has 4 O at 2.06 to 2.19 Å, where Zn had 4 O at 2.02 Å. At a charge of +1, it has 4 O at 1.91 to 1.95 Å, where Zn had 4 O at 2.02 Å, and lies 0.5 Å off the site, and 2 O atoms have moved 0.8 to 1.0 Å off their sites, and two O have formed a bond of 1.58 Å.", "At a charge of +1, DD-RSH-CAM leaves a force of 1.9 eV/Å, net of any in the perfect cell, on an atom, so that state might gain up to some tenths of an eV by relaxing. With self-interaction taken out, the study in r²SCAN traps a hole 0.68 eV from the valence-band top, at a charge of 0. Methods can differ by half an eV or more on such a carrier, even on one structure.", "No starting structure put a second hole into the first one's distortion, so a state with two may lie lower than any here, which would deepen its level or add one.", "In the study in r²SCAN, the last hole at a charge of +1 is bound hardly more deeply, if at all, than one that traps itself in the perfect crystal, which gains perhaps 0.20 eV with its self-interaction avoided. So it may belong or pass to the host, and that charge may not be stable. In our tests on nine oxides of Zn, Cd or main-group metals, DD-RSH-CAM's gap was always wider than the measured one, by 0.7 eV on average. So this gap may be too wide, and levels may lie nearer one edge or both than is given.", "The remaining notes are on the crystal's structure and ground state.", "Learned potentials relaxed some other structures of this formula and put them higher, and DFT didn't calculate them, so one may still be lower."]}, "run_times": {"this_property": ["Our DFT code, r²SCAN DFPT permittivity and Born charges with their ground state (14 atoms, 5×5×5 k-mesh, further k-points of its own for the field's response): 33 s on 4 vCPUs (AMD EPYC 9R45).", "Our DFT code, RPA@r²SCAN dielectric matrix at one q-point with its ground state (14 atoms, 4 k-points, 742 empty bands, 150 eV screening cutoff): 12 s on 16 vCPUs (AMD EPYC).", "Our DFT code, DD-RSH-CAM single point (14 atoms, 4×4×4 k-mesh): 21 s on 16 vCPUs (AMD EPYC).", "Our DFT code, r²SCAN single point (14 atoms, 4×4×4 k-mesh): 4 s on 4 vCPUs (Intel Xeon 6975P-C).", "Our DFT code, HSE06 single point (14 atoms, 4×4×4 k-mesh): 18 s on 16 vCPUs (Intel Xeon).", "Our DFT code, r²SCAN single point with band energies (14 atoms, 5×5×5 k-mesh, bands at 4 k-points): 6 s on 4 vCPUs (Intel Xeon 6975P-C).", "Our DFT code, r²SCAN DFPT Γ-point phonons, permittivity and Born charges with their ground state (14 atoms, 5×5×5 k-mesh, further k-points of its own for the field's response): 2.7 min on 4 vCPUs (AMD EPYC).", "pydefect, finite-size charge corrections, 14 runs: 2 to 4 s each on 4 vCPUs (AMD EPYC), summing to 37 s.", "Its runs, timed or not, include those on the perfect crystal, and the semilocal search for the defect's structures."]}}